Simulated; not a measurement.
{"formula": "NiCr2S4", "space_group": "C2/m", "property": "magnetic ground state among collinear orders", "method": {"name": "r²SCAN", "program": "dft", "known_error": "On insulators without a U in our tests, it told rightly whether a magnet has a net moment or is an antiferromagnet in 124 of 135, missed measured ordered moments by 0.4 μB on average, and gave an order to 9 of 22 that really have none. Its competing phases and elements may have used one too. Put on one zero, their energies agreed within 0.13 meV per atom in nine of ten, but about one magnetic run in fifty ended in another state."}, "notes": ["The moments are spins alone, and a site's is that within a sphere whose radius is about 0.4 of its atom's shortest bond.", "A label such as S2 counts that element's sites, in the structure's order.", "A real form can lie above another if it is made at high pressure or temperature. DFT can also misrank two forms, as r²SCAN puts rutile above anatase, and hcp Co above bcc.", "r²SCAN's large moments can open a gap in a chalcogenide or pnictide of Fe, Co or Ni that is really a metal, as FeSe is, though a real gap may also be over twice as wide."], "caution": "Some of these results are doubtful; see the notes after them.", "values": {"magnetic_order": "antiferromagnetic", "kind_of_order_is_decided_in_this_method": false, "net_moment_μB_per_formula_unit": 0.0, "site_moments_μB": {"Ni": [1.31, -1.31], "Cr": [2.62, -2.62], "S2": [0.13, -0.13]}, "list_of_orders": [{"order": "Cr opposed to Ni (spins opposed in all of the Cr–Ni pairs at 2.88 Å, none of the Cr–Cr pairs at 3.37 Å, none at 3.63 Å, all of the Cr–Ni pairs at 4.33 Å and all at 4.52 Å)", "energy_meV_per_magnetic_atom": -50}, {"order": "the ground state's order (spins opposed in all of the Cr–Ni pairs at 2.88 Å, all of the Cr–Cr pairs at 3.37 Å, none at 3.63 Å, none of the Cr–Ni pairs at 4.33 Å and all at 4.52 Å)", "energy_meV_per_magnetic_atom": -47}, {"order": "spins opposed in half of the Cr–Ni pairs at 2.88 Å, none of the Cr–Cr pairs at 3.37 Å, none at 3.63 Å, half of the Cr–Ni pairs at 4.33 Å and half at 4.52 Å", "energy_meV_per_magnetic_atom": -42}, {"order": "parallel spins", "energy_meV_per_magnetic_atom": 0}]}, "structure": {"cell": {"a": 12.468, "b": 3.445, "c": 5.898, "beta": 116.99}, "sites": [["Ni", "2a", 0, 0, 0], ["Cr", "4i", 0.262, 0, 0.2818], ["S", "4i", 0.1208, 0, 0.4474], ["S", "4i", 0.3656, 0, 0.0214]], "relaxed_in": "r²SCAN", "starting_structure": "a measured one from the Crystallography Open Database"}, "ground_state": {"method": "r²SCAN", "program": "dft", "energy_above_hull_meV_per_atom": 10}, "notes_on_the_results": {"notes": ["By their coarse meshes of k-points, the list's energies can be several meV off.", "The crystal lies 10 meV per atom above another structure of this formula, one from our own calculations in space group I4_1md.", "The magnetic order is undecided, since the lowest states are too close to rank with confidence. One of them has a net moment of 4.0 μB per formula unit, and the values are for another. Spins are opposed in all of the Cr–Ni pairs at 2.92 Å and in all of the Cr–Cr pairs at 3.22 Å. The spins form alternating (001) layers, 1.5 to 2.3 Å apart.", "This is the lowest state found from 16 collinear starts. The list's distances and energies, per Ni or Cr atom, are from rougher runs with fewer k-points, on the structure relaxed from parallel spins. With the two compared states relaxed and with the full k-points, this state lies 69 meV per Ni or Cr atom below parallel spins. The order that is lowest in the list was relaxed too, and ended clearly higher. The list leaves out further states, from −40 up.", "By our own fit to the orders' energies, the couplings compete. So a non-collinear order, which this search leaves out, may be lower."]}}